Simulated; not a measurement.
{"formula": "KAuUTe3", "space_group": "Cmcm", "property": "relaxed structure and formation energy", "method": {"name": "r²SCAN+rVV10", "program": "dft", "known_error": "On compounds of Pa to Cm in our tests, with or without rVV10, it missed over 50 measured formation enthalpies by 0.07 to 0.08 eV per atom and 147 volumes by 2.2% on average. Its competing phases and elements may have used any of our builds. Put on one zero, their energies agreed within 0.13 meV per atom in nine of ten, but about one magnetic run in fifty ended in another state."}, "notes": ["A learned potential took the relaxation's first steps, and DFT finished it. No distortion of lower symmetry was looked for, except any that an order of spins or orbitals brings, so the crystal may be unstable against one.", "The values with spin–orbit coupling rest on a further run, with no atom moved and the spins started along c. All the others leave it out. With Pa to Cm we haven't tested the coupling's effect on the formation energy against measurement, and it can differ much between functionals and between programs.", "The hull is built from a list of measured and predicted phases of these elements, in the same method. Most of those were relaxed by a learned potential and then loosely by DFT, which in a few left the potential's cell as it was.", "In our tests the cohesive energies of 22 transition metals missed by 0.4 eV per atom on average, and a compound carries its elements' errors in proportion.", "In our tests the cohesive energies of Th to Cm missed by up to 1 eV per atom.", "A label such as Te1 counts that element's sites, in the structure's order.", "The formation energy is relative to bcc K, fcc Au, α-U and trigonal Te.", "Our list of phases has no other structure of this formula, so none was compared.", "A partly filled 5f shell has several states in r²SCAN, and a calculation can end in one that is up to 0.1 eV per atom above the lowest, with another gap and another ranking of the magnetic orders.", "The moments on uranium are the spins alone, without the orbital moment, which opposes the spin and is usually as large or larger. The real moments on uranium, and their order, may be quite different, or they may vanish.", "Uranium has no stable isotope, so this crystal is radioactive.", "Its gap is called direct or indirect in the zone of the magnetic cell, which is twice as large as the crystal's primitive cell and folds its bands.", "With moments on an open 5f shell, the gap in r²SCAN+rVV10 was typically one to two thirds of HSE06's in our tests, both without spin–orbit coupling, which may narrow them.", "With spin–orbit coupling a gap in r²SCAN+rVV10 is usually too narrow, so it needn't be nearer the real one than the gap without.", "r²SCAN+rVV10 can choose the wrong magnetic order, or give one to a crystal that really has none."], "caution": "Some of these results are doubtful; see the notes after them.", "structure": {"cell": {"a": 4.361, "b": 15.515, "c": 11.35}, "sites": [["K", "4c", 0, 0.2436, 0.25], ["Au", "4c", 0, 0.5359, 0.25], ["U", "4a", 0, 0, 0], ["Te", "4c", 0, 0.9237, 0.25], ["Te", "8f", 0, 0.3635, 0.5523]], "relaxed_in": "r²SCAN+rVV10", "before_relaxation": {"source": "a calculated one from the Open Quantum Materials Database", "space_group": "Cmcm", "cell": {"a": 4.394, "b": 15.954, "c": 11.41}, "sites": [["K", "4c", 0, 0.2422, 0.25], ["Au", "4c", 0, 0.5376, 0.25], ["U", "4a", 0, 0, 0], ["Te", "4c", 0, 0.9266, 0.25], ["Te", "8f", 0, 0.3676, 0.5477]]}}, "values": {"formation_energy_eV_per_atom": -0.926, "energy_above_hull_meV_per_atom": 0, "cohesive_energy_eV_per_atom": 3.97, "band_gap_eV": 0.58, "gap_is_direct": false, "least_direct_gap_eV": 0.62, "density_g_per_cm3": 7.41, "volume_Å3_per_atom": 32.0, "magnetic_order": "antiferromagnetic", "kind_of_order_is_decided_in_this_method": true, "net_moment_μB_per_formula_unit": 0.0, "formation_energy_with_spin_orbit_eV_per_atom": -0.92, "band_gap_with_spin_orbit_eV": 0.47, "dimensions_of_bonding": 3, "is_polar": false, "nearest_neighbours_Å": {"Au–Te": 2.73, "U–Te": 3.07, "K–Te": 3.54}, "neighbours": {"K": "8 Te (6 at 3.54 and 2 at 3.90 Å) and 2 Au at 3.89 Å", "Au": "4 Te (2 at 2.73 and 2 at 2.79 Å) and 4 U at 3.62 Å [AuTe₄ tetrahedron, angles 103 to 111°]", "U": "6 Te (2 at 3.07 and 4 at 3.10 Å) and 4 Au at 3.62 Å [UTe₆ octahedron, angles 85 to 95°]", "Te1": "2 Au at 2.79 Å (103° apart), 2 U at 3.07 Å and 2 K at 3.54 Å", "Te2": "1 Au at 2.73 Å, 2 U at 3.10 Å and 3 K (2 at 3.54 and 1 at 3.90 Å)"}, "lowest_mixture_of_other_formulas": [{"formula": "KU2Te6", "space_group": "Immm", "share_of_atoms": 0.5, "formation_energy_eV_per_atom": -0.963, "structure_is_by_analogy": true}, {"formula": "K2UTe3", "space_group": "C2/m", "share_of_atoms": 0.333, "formation_energy_eV_per_atom": -1.228, "structure_is_from": "the Materials Project"}, {"formula": "Au", "share_of_atoms": 0.167}], "energy_above_that_mixture_meV_per_atom": -35}, "notes_on_the_results": {"notes": ["Through its 4 Te, Au shares edges with 4 U, and corners with 2 Au (Au–Te–Au 103°). Through its 6 Te, U shares edges with 4 Au and 2 U, and corners with 2 U (U–Te–U 135°). That count leaves out K.", "The relaxed crystal is itself among the listed phases, one from OQMD.", "Spin–orbit coupling changes the gap by at most a third, and on average narrows the direct gaps by under a third of the least one, so the bands are taken not to be inverted by it. Its band edges weren't searched for again with spin–orbit coupling, so its gap with that may be too wide."]}, "run_times": {"relaxation_and_ground_state": ["The learned potential PET-OMat, first guess at the structure, which DFT may not use (12 atoms): 12 s on 4 vCPUs (AMD EPYC).", "r²SCAN+rVV10 single point (12 atoms, 24 k-points, spin-polarised): 3.5 min on 4 vCPUs (Intel Xeon).", "r²SCAN+rVV10 single point, 4 runs (spin-polarised, light settings): from 1.8 min (12 atoms, 81 k-points) to 3.3 min (24 atoms, 40 k-points) on 16 vCPUs (Intel Xeon), summing to 10 min.", "r²SCAN+rVV10 relaxation (12 atoms, 120 k-points, spin-polarised, 6 steps): 8.7 min on 16 vCPUs (Intel Xeon).", "r²SCAN+rVV10 single point, 11 runs (spin-polarised): from 21 s (12 atoms, 81 k-points, light settings) to 1.9 min (24 atoms, 72 k-points) on 16 vCPUs (Intel Xeon), summing to 12 min.", "r²SCAN+rVV10 single point (12 atoms, 81 k-points, light settings): 26 s on 4 vCPUs (Intel Xeon).", "r²SCAN+rVV10 single point with band energies, 3 runs (24 atoms, spin-polarised): from 52 s (20 k-points, bands at 13 k-points) to 4.3 min (72 k-points, bands at 87 k-points) on 16 vCPUs (Intel Xeon), summing to 7.4 min.", "r²SCAN+rVV10+SOC single point with band energies (24 atoms, 20 k-points, bands at 13 k-points): 4.3 min on 16 vCPUs (Intel Xeon).", "Together these used 12 vCPU-hours."]}}